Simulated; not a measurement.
{"formula": "B2AsP", "space_group": "P-4m2", "property": "point defect", "of": {"defect": "B vacancy"}, "method": {"name": "HSE06 supercell at one k-point, with the atoms held where r²SCAN left them after a search in PBEsol, and corrected for its size", "program": "VASP 6.6.1, with our DFT code for the band gap and the permittivities, and pydefect 0.10.1 for the correction"}, "notes": ["Charges from +3 to −3 were calculated, in a supercell of 68 atoms whose images lie 9.9 Å apart. There, at one mean-value k-point, away from Γ, VASP relaxed 40 defect structures with PBEsol, and then, with r²SCAN, the best at each charge that the defect held. A relaxation stops, often at its first step in the second functional, once it is predicted to gain under 4 meV more in the first or 8 meV in the second, and that gain is counted. One that runs out of steps may have up to 50 meV left. The size correction (after Kumagai and Oba) uses a static permittivity of 9.1 to 9.2 by axis.", "VASP then ran HSE06 on six of the defect's structures and on the perfect cell, with the atoms held. Those are the states that were stable in r²SCAN or might become so, and the hybrid hasn't tested any other charge. The valence-band top is the perfect cell's highest level, moved by r²SCAN's step from its k-point to the true top, and the gap of 1.8 eV is HSE06's by our DFT code.", "At a charge of −1 or above, the vacancy's holes can bond the anions around it in many ways. So further starting structures brought those anions together, or moved one towards the empty site. The most promising new structures, if any, were also relaxed in r²SCAN, and count where it finds them clearly lower. A still lower one isn't ruled out.", "Each charge's spin was chosen at a k-point that splits degenerate levels, and in PBEsol unless another came close there, so a higher one may be the true one.", "The remaining notes are on the crystal's structure and ground state.", "The gap in r²SCAN is typically 20 to 30% too narrow, by our tests."], "caution": "Some of these results are doubtful; see the notes after them.", "values": {"host_band_gap_eV": 1.8, "stable_charges": [1, 0, -1, -2], "further_charges_may_be_stable": true, "transition_levels": [{"charges": "+1/0", "above_valence_band_eV": 0.13, "below_conduction_band_eV": 1.67}, {"charges": "0/-1", "above_valence_band_eV": 0.82, "below_conduction_band_eV": 0.99}, {"charges": "-1/-2", "above_valence_band_eV": 1.3, "below_conduction_band_eV": 0.51}]}, "structure": {"cell": {"a": 3.293, "c": 4.661}, "sites": [["B", "2g", 0, 0.5, 0.2624], ["As", "1a", 0, 0, 0], ["P", "1c", 0.5, 0.5, 0.5]], "relaxed_in": "r²SCAN", "starting_structure": "a calculated one from the Alexandria database"}, "ground_state": {"method": "r²SCAN", "program": "our DFT code", "energy_above_hull_meV_per_atom": 29, "magnetic_order": "none"}, "notes_on_the_results": {"notes": ["As the Fermi level rises through the gap, the defect's charge goes from +1 to 0, then −1, then −2. (+1/0) lies 0.13 eV above the valence-band top and 1.67 eV below the conduction-band bottom. (0/−1) lies 0.82 eV above the valence-band top and 0.99 eV below the conduction-band bottom. (−1/−2) lies 1.30 eV above the valence-band top and 0.51 eV below the conduction-band bottom.", "Counting from the valence-band top, the study from r²SCAN's energies, in the same gap, has (0/−1) at 0.86 eV; (−1/−2) at 1.34 eV.", "At a charge of −2, with one unpaired electron and 39% of the atoms' spin on one As, its 2 nearest P (at first 1.98 Å away) move about 0.05 Å outwards, and its 2 nearest As (at first 2.05 Å away) move about 0.1 Å inwards. At a charge of −1, with two unpaired electrons and 56% of the atoms' spin on two As and one P, its 2 nearest P (at first 1.98 Å away) move about 0.05 Å outwards, and its 2 nearest As (at first 2.05 Å away) move about 0.05 Å inwards. At a charge of 0, with three unpaired electrons and 59% of the atoms' spin on two As and two P, its 2 nearest P (at first 1.98 Å away) move about 0.1 Å outwards, and its 2 nearest As (at first 2.05 Å away) move about 0.05 Å inwards. At a charge of +1, with two unpaired electrons and 47% of the atoms' spin on one As and one P, its 2 nearest P (at first 1.98 Å away) move about 0.15 Å outwards, and its 2 nearest As (at first 2.05 Å away) move about 0.05 Å inwards.", "The closed shell at a charge of −3 didn't come out stable, but may be, since in r²SCAN the size correction and the valence-band top's move to HSE06's come to over two thirds of its level's height.", "In r²SCAN another spin lay about as low at a charge of 0 and −1. The hybrid wasn't run with that spin, so such a charge may be more stable than it seems here."], "on_the_method": {"known_error": "This sort of defect wasn't checked systematically, but donors' levels deeper than 0.1 eV were 0.3 eV from measured ones on average, and anion vacancies' 0.5 eV."}}, "run_times": {"this_property": ["Our DFT code, r²SCAN single point (4 atoms, 245 k-points): 5 s on 4 vCPUs (Intel Xeon).", "Our DFT code, HSE06 single point with band energies (4 atoms, 256 k-points, bands at 3 k-points): 16 s on 16 vCPUs (Intel Xeon).", "Our DFT code, r²SCAN single point with band energies (4 atoms, 567 k-points, bands at 4 k-points): 7 s on 4 vCPUs (Intel Xeon).", "Our DFT code, r²SCAN DFPT Γ-point phonons, permittivity and Born charges with their ground state (4 atoms, 490 k-points, 1,690-point k-mesh for the density and further k-points of its own for the field's response): 53 s on 4 vCPUs (AMD EPYC).", "pydefect, finite-size charge corrections, 53 runs: 2 to 4 s each on 4 vCPUs, summing to 2.2 min.", "Its runs, timed or not, include those on the perfect crystal, and the semilocal search for the defect's structures."]}}